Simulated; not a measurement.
{"formula": "Ba7B4Se13", "space_group": "C2/c", "property": "Bader charges", "method": {"name": "r²SCAN+rVV10, with Bader's analysis of the density", "program": "our DFT code", "known_error": "In our tests on over 100 crystals, our DFT code's and VASP's mean charges of an element differed by 0.01 e in the median, and by about 0.3 e at most, in perchlorates, where our DFT code's match a calculation with all the electrons."}, "notes": ["Sites are numbered by element in the order of the structure's list, and are given only where an element's atoms differ by 0.05 e or more.", "A Bader charge is not an oxidation state: in a salt it's usually smaller, and in an alloy it also counts how the atoms share the space.", "Our own script averages the atoms' charges, and gives any maximum of the density on a bond between two like atoms of a non-metal or metalloid to those atoms.", "The remaining notes are on the crystal's structure and ground state.", "The gap in r²SCAN+rVV10 is typically 20 to 30% too narrow, by our tests."], "structure": {"cell": {"a": 10.5, "b": 25.007, "c": 10.506, "beta": 90.13}, "sites": [["Ba", "4e", 0, 0.0035, 0.25], ["Ba", "4e", 0, 0.5063, 0.25], ["Ba", "4e", 0, 0.8329, 0.25], ["Ba", "8f", 0.1066, 0.3282, 0.0291], ["Ba", "8f", 0.2211, 0.1739, 0.3567], ["B", "8f", 0.0996, 0.1162, 0.0683], ["B", "8f", 0.1795, 0.3879, 0.3503], ["Se", "4e", 0, 0.7055, 0.25], ["Se", "8f", 0.0502, 0.0805, 0.5008], ["Se", "8f", 0.0968, 0.1954, 0.0627], ["Se", "8f", 0.0976, 0.4255, 0.4906], ["Se", "8f", 0.1861, 0.3083, 0.346], ["Se", "8f", 0.2401, 0.0784, 0.1502], ["Se", "8f", 0.2451, 0.424, 0.2]], "relaxed_in": "r²SCAN+rVV10", "starting_structure": "a measured one from the Crystallography Open Database"}, "values": {"mean_charges_e": {"Ba": 1.47, "B": 0.89, "Se": -1.06}, "charges_of_unlike_sites_e": {"Ba1": 1.48, "Ba2": 1.52, "Ba3": 1.46, "Ba4": 1.45, "Ba5": 1.45, "Se1": -1.39, "Se2": -0.97, "Se3": -1.1, "Se4": -1.04, "Se5": -1.1, "Se6": -1.03, "Se7": -0.97}, "mean_basin_volumes_Å3": {"Ba": 27.2, "B": 7.8, "Se": 36.0}}, "ground_state": {"method": "r²SCAN+rVV10", "program": "our DFT code", "energy_above_hull_meV_per_atom": 0, "magnetic_order": "none"}, "run_times": {"this_property": ["Our DFT code, r²SCAN+rVV10 single point with Bader charges (48 atoms, 36 k-points): 83 s on 16 vCPUs (AMD EPYC)."]}}